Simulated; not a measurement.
{"formula": "Rb3AcNp2O9", "space_group": "P-3m1", "property": "magnetic ground state among collinear orders", "method": {"name": "r²SCAN", "program": "dft", "known_error": "On compounds of Ce, Yb and the actinides in our tests, it told rightly whether a magnet has a net moment or is an antiferromagnet in 29 of 41, and gave moments to 30 of 43 that have no magnetic order."}, "notes": ["The moments are spins alone, and a site's is that within a sphere whose radius is about 0.4 of its atom's shortest bond.", "A label such as O2 counts that element's sites, in the structure's order.", "The values with spin–orbit coupling rest on a further run, with no atom moved and the spins started along c. All the others leave it out. A small change in an actinide's spin doesn't show that the coupling matters little.", "A partly filled 5f shell has several states in r²SCAN, and a calculation can end in one that is up to 0.1 eV per atom above the lowest, with another gap and another ranking of the magnetic orders.", "The moments on neptunium are the spins alone, without the orbital moment, which opposes the spin and is usually as large or larger. The real moments on neptunium, and their order, may be quite different, or they may vanish.", "r²SCAN puts the filled 5f levels of neptunium too high and the empty ones too low, so the real gap may be much wider than r²SCAN's, as it was by 1.5 to 2 eV in our tests of three dioxides.", "With spin–orbit coupling a gap in r²SCAN is usually too narrow, so it needn't be nearer the real one than the gap without."], "caution": "Some of these results are doubtful; see the notes after them.", "structure": {"cell": {"a": 6.239, "c": 7.691}, "sites": [["Rb", "1a", 0, 0, 0], ["Rb", "2d", "1/3", "2/3", 0.3314], ["Ac", "1b", 0, 0, 0.5], ["Np", "2d", "1/3", "2/3", 0.8446], ["O", "3e", 0.5, 0, 0], ["O", "6i", 0.1824, 0.8176, 0.6926]], "relaxed_in": "r²SCAN", "starting_structure": "a calculated one from the Alexandria database"}, "values": {"magnetic_order": "antiferromagnetic", "kind_of_order_is_decided_in_this_method": true, "net_moment_μB_per_formula_unit": 0.0, "site_moments_μB": {"Np": [1.04, -1.04], "O2": [0.05, -0.05]}, "with_spin_orbit": {"sizes_of_spin_moments_μB": {"Np": 0.97}}, "without_it_on_the_same_k_points": {"sizes_of_spin_moments_μB": {"Np": 1.04}}, "list_of_orders": [{"order": "the ground state's order (spins opposed in all of the Np–Np pairs at 4.32 Å and all at 6.41 Å)", "energy_meV_per_magnetic_atom": -17.9}, {"order": "spins opposed in all of the Np–Np pairs at 4.32 Å and none at 6.41 Å", "energy_meV_per_magnetic_atom": -17.0}, {"order": "spins opposed in 2/3 of the Np–Np pairs at 4.32 Å and 1/3 at 6.41 Å", "energy_meV_per_magnetic_atom": -12.3}, {"order": "spins opposed in 2/3 of the Np–Np pairs at 4.32 Å and 2/3 at 6.41 Å", "energy_meV_per_magnetic_atom": -11.3}, {"order": "parallel spins", "energy_meV_per_magnetic_atom": 0}]}, "ground_state": {"method": "r²SCAN", "program": "dft", "energy_above_hull_meV_per_atom": 23}, "notes_on_the_results": {"notes": ["By their coarse meshes of k-points, the list's energies can be several meV off.", "Spins are opposed in all of the Np–Np pairs at 4.32 Å and in none at 6.24 Å. The spins form alternating (001) layers, 2.4 to 5.3 Å apart. The pairs that O bridges at over 140° are Np–O–Np at 4.32 Å (180°), all opposed.", "This is the lowest state found from nine collinear starts. The list's distances and energies, per Np, are from rougher runs with fewer k-points, on the structure relaxed from parallel spins. With the full k-points, and relaxed only where that promised a gain, this state lies 18.0 meV per Np below parallel spins. Relaxing this order promised next to no gain, so its structure is the one to which the parallel start relaxed. The list leaves out further states, from −6.5 up."]}}